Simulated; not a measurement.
{"series": "A free film of polar orthorhombic (Pca2₁) Hf0.5Zr0.5O2 with (011) faces, 8 layers of cations thick, at its crystal's own lattice, with n × (O added as a peroxide) on each face of the cell", "what_changes": "the number n", "about": "These values are gathered from the members' own records, and the series may have further members that aren't given here. A pair of members is compared in the methods that have both. The methods disagree on it if two put it in opposite orders, each by more than any stated margin, and it's otherwise too close to tell if one is within that margin. Signs are counted likewise. A percentage is null where the mean size is within the margin. Agreement between methods doesn't show that they're right.", "quantities": [{"quantity": "the film's energy over the compound's usual crystal, against free O2 at 0 K, in meV per cation", "methods_and_checks": ["Single points, in VASP unless another code is named, on r²SCAN+rVV10 structures that the learned potential PET-MAD searched, at 0 K with static nuclei. One-shot HSE06 is HSE06's energy and levels on r²SCAN+rVV10's orbitals, without self-consistency. It hasn't been checked against measurements. A search with twice the effort, from another seed, found a lower form, by over 0.02 J/m², in 3 of 34 films with an ending or moved ions that keep their phase. The largest gain was 0.09 J/m², or 8% of their mean surface energy. The records give the forms so found, but a film with no such start may have missed as much."], "members": [{"member": "n = 1", "note": "It has left its phase, as it was cut. The bare film that its change counts from is only metastable, 0.35 J/m² over one that has left the phase, in r²SCAN+rVV10.", "r²SCAN+rVV10": 532.3, "r²SCAN": 479.8, "PBEsol": 427.3, "LDA": 449.0, "one-shot HSE06": 460.7, "HSE06": 457.8}, {"member": "n = 3", "note": "Its faces have over 11 μC/cm² of uncancelled charge. A triplet of the film was tried, and didn't converge. The bare film that its change counts from is only metastable, 0.35 J/m² over one that has left the phase, in r²SCAN+rVV10.", "r²SCAN+rVV10": 769.5, "r²SCAN": 749.0, "PBEsol": 657.6, "LDA": 599.8, "one-shot HSE06": 767.2}], "agreement": {"margin": 3.0, "all methods": {"on_each_member's_sign": {"agree": 2, "disagree": 0}, "on_each_pair's_order": {"agree": 1, "disagree": 0}}, "r²SCAN against r²SCAN+rVV10": {"on_each_member's_sign": {"agree": 2, "disagree": 0}, "on_each_pair's_order": {"agree": 1, "disagree": 0}, "mean_difference": -36.5, "mean_absolute_difference_as_percent_of_the_mean_size": 5.6, "mean_absolute_difference_in_changes_between_members_as_percent_of_their_mean_size": 13.5}, "PBEsol against r²SCAN+rVV10": {"on_each_member's_sign": {"agree": 2, "disagree": 0}, "on_each_pair's_order": {"agree": 1, "disagree": 0}, "mean_difference": -108.0, "mean_absolute_difference_as_percent_of_the_mean_size": 16.7, "mean_absolute_difference_in_changes_between_members_as_percent_of_their_mean_size": 2.9}, "LDA against r²SCAN+rVV10": {"on_each_member's_sign": {"agree": 2, "disagree": 0}, "on_each_pair's_order": {"agree": 1, "disagree": 0}, "mean_difference": -126.0, "mean_absolute_difference_as_percent_of_the_mean_size": 19.4, "mean_absolute_difference_in_changes_between_members_as_percent_of_their_mean_size": 36.4}, "one-shot HSE06 against r²SCAN+rVV10": {"on_each_member's_sign": {"agree": 2, "disagree": 0}, "on_each_pair's_order": {"agree": 1, "disagree": 0}, "mean_difference": -36.9, "mean_absolute_difference_as_percent_of_the_mean_size": 5.7, "mean_absolute_difference_in_changes_between_members_as_percent_of_their_mean_size": 29.2}}}, {"quantity": "the film's gap, in eV", "methods_and_checks": ["Single points, in VASP unless another code is named, on r²SCAN+rVV10 structures that the learned potential PET-MAD searched, at 0 K with static nuclei. One-shot HSE06 is HSE06's energy and levels on r²SCAN+rVV10's orbitals, without self-consistency. The crystals' ionisation energies in HSE06, one-shot or self-consistent, against 9 from photoemission on oxides and GaN: 7% off on average (our mark is 10%), and 3 are too large in size; the changes between them are 71% off (mark 50%), and 24 of 27 go the right way. This missed our marks. A search with twice the effort, from another seed, found a lower form, by over 0.02 J/m², in 3 of 34 films with an ending or moved ions that keep their phase. The largest gain was 0.09 J/m², or 8% of their mean surface energy. The records give the forms so found, but a film with no such start may have missed as much. One-shot gaps are wider than self-consistent ones by 10% in TiO2, 32% in CeO2, and within 5% of them in our other compounds that had both."], "members": [{"member": "n = 1", "note": "It has left its phase, as it was cut. The bare film that its change counts from is only metastable, 0.35 J/m² over one that has left the phase, in r²SCAN+rVV10.", "r²SCAN+rVV10": 4.16, "one-shot HSE06": 5.57, "HSE06": 5.46}, {"member": "n = 3", "note": "Its faces have over 11 μC/cm² of uncancelled charge. A triplet of the film was tried, and didn't converge. The bare film that its change counts from is only metastable, 0.35 J/m² over one that has left the phase, in r²SCAN+rVV10.", "r²SCAN+rVV10": 2.9, "one-shot HSE06": 4.33}], "agreement": {"margin": 0.05, "all methods": {"on_each_member's_sign": {"agree": 2, "disagree": 0}, "on_each_pair's_order": {"agree": 1, "disagree": 0}}, "one-shot HSE06 against r²SCAN+rVV10": {"on_each_member's_sign": {"agree": 2, "disagree": 0}, "on_each_pair's_order": {"agree": 1, "disagree": 0}, "mean_difference": 1.42, "mean_absolute_difference_as_percent_of_the_mean_size": 40.2, "mean_absolute_difference_in_changes_between_members_as_percent_of_their_mean_size": 1.6}}}, {"quantity": "the energy of the change from the bare film, against free O2 at 0 K, in eV for each (O added as a peroxide)", "methods_and_checks": ["Single points, in VASP unless another code is named, on r²SCAN+rVV10 structures that the learned potential PET-MAD searched, at 0 K with static nuclei. One-shot HSE06 is HSE06's energy and levels on r²SCAN+rVV10's orbitals, without self-consistency. It hasn't been checked against measurements. A search with twice the effort, from another seed, found a lower form, by over 0.02 J/m², in 3 of 34 films with an ending or moved ions that keep their phase. The largest gain was 0.09 J/m², or 8% of their mean surface energy. The records give the forms so found, but a film with no such start may have missed as much."], "members": [{"member": "n = 1", "note": "It has left its phase, as it was cut. The bare film that its change counts from is only metastable, 0.35 J/m² over one that has left the phase, in r²SCAN+rVV10.", "r²SCAN+rVV10": -0.811, "r²SCAN": -0.757, "PBEsol": -0.889, "LDA": -1.148, "one-shot HSE06": -0.67, "HSE06": -0.686}, {"member": "n = 3", "note": "Its faces have over 11 μC/cm² of uncancelled charge. A triplet of the film was tried, and didn't converge. The bare film that its change counts from is only metastable, 0.35 J/m² over one that has left the phase, in r²SCAN+rVV10.", "r²SCAN+rVV10": 0.362, "r²SCAN": 0.466, "PBEsol": 0.318, "LDA": 0.019, "one-shot HSE06": 0.594}], "agreement": {"margin": 0.03, "all methods": {"on_each_member's_sign": {"agree": 1, "disagree": 0, "too_close_to_tell": 1}, "on_each_pair's_order": {"agree": 1, "disagree": 0}}, "r²SCAN against r²SCAN+rVV10": {"on_each_member's_sign": {"agree": 2, "disagree": 0}, "on_each_pair's_order": {"agree": 1, "disagree": 0}, "mean_difference": 0.079, "mean_absolute_difference_as_percent_of_the_mean_size": 13.5, "mean_absolute_difference_in_changes_between_members_as_percent_of_their_mean_size": 4.3}, "PBEsol against r²SCAN+rVV10": {"on_each_member's_sign": {"agree": 2, "disagree": 0}, "on_each_pair's_order": {"agree": 1, "disagree": 0}, "mean_difference": -0.061, "mean_absolute_difference_as_percent_of_the_mean_size": 10.4, "mean_absolute_difference_in_changes_between_members_as_percent_of_their_mean_size": 2.9}, "LDA against r²SCAN+rVV10": {"on_each_member's_sign": {"agree": 1, "disagree": 0, "too_close_to_tell": 1}, "on_each_pair's_order": {"agree": 1, "disagree": 0}, "mean_difference": -0.34, "mean_absolute_difference_as_percent_of_the_mean_size": 58.0, "mean_absolute_difference_in_changes_between_members_as_percent_of_their_mean_size": 0.5}, "one-shot HSE06 against r²SCAN+rVV10": {"on_each_member's_sign": {"agree": 2, "disagree": 0}, "on_each_pair's_order": {"agree": 1, "disagree": 0}, "mean_difference": 0.186, "mean_absolute_difference_as_percent_of_the_mean_size": 31.8, "mean_absolute_difference_in_changes_between_members_as_percent_of_their_mean_size": 7.8}}}, {"quantity": "the vacuum's level beside the polarisation's negative face, over that beside its positive one, in eV", "methods_and_checks": ["Single points, in VASP unless another code is named, on r²SCAN+rVV10 structures that the learned potential PET-MAD searched, at 0 K with static nuclei. One-shot HSE06 is HSE06's energy and levels on r²SCAN+rVV10's orbitals, without self-consistency. It hasn't been checked against measurements. A search with twice the effort, from another seed, found a lower form, by over 0.02 J/m², in 3 of 34 films with an ending or moved ions that keep their phase. The largest gain was 0.09 J/m², or 8% of their mean surface energy. The records give the forms so found, but a film with no such start may have missed as much."], "members": [{"member": "n = 1", "note": "It has left its phase, as it was cut. The bare film that its change counts from is only metastable, 0.35 J/m² over one that has left the phase, in r²SCAN+rVV10.", "r²SCAN+rVV10": -0.01, "r²SCAN": -0.01, "PBEsol": -0.01, "LDA": -0.01}, {"member": "n = 3", "note": "Its faces have over 11 μC/cm² of uncancelled charge. A triplet of the film was tried, and didn't converge. The bare film that its change counts from is only metastable, 0.35 J/m² over one that has left the phase, in r²SCAN+rVV10.", "r²SCAN+rVV10": 1.17, "r²SCAN": 1.17, "PBEsol": 1.06, "LDA": 1.06}], "agreement": {"margin": 0.05, "all methods": {"on_each_member's_sign": {"agree": 1, "disagree": 0, "too_close_to_tell": 1}, "on_each_pair's_order": {"agree": 1, "disagree": 0}}, "r²SCAN against r²SCAN+rVV10": {"on_each_member's_sign": {"agree": 1, "disagree": 0, "too_close_to_tell": 1}, "on_each_pair's_order": {"agree": 1, "disagree": 0}, "mean_difference": 0.0, "mean_absolute_difference_as_percent_of_the_mean_size": 0.0, "mean_absolute_difference_in_changes_between_members_as_percent_of_their_mean_size": 0.0}, "PBEsol against r²SCAN+rVV10": {"on_each_member's_sign": {"agree": 1, "disagree": 0, "too_close_to_tell": 1}, "on_each_pair's_order": {"agree": 1, "disagree": 0}, "mean_difference": -0.055, "mean_absolute_difference_as_percent_of_the_mean_size": 9.3, "mean_absolute_difference_in_changes_between_members_as_percent_of_their_mean_size": 9.3}, "LDA against r²SCAN+rVV10": {"on_each_member's_sign": {"agree": 1, "disagree": 0, "too_close_to_tell": 1}, "on_each_pair's_order": {"agree": 1, "disagree": 0}, "mean_difference": -0.055, "mean_absolute_difference_as_percent_of_the_mean_size": 9.3, "mean_absolute_difference_in_changes_between_members_as_percent_of_their_mean_size": 9.3}}}]}